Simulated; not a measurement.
{"formula": "ZnSnAs2", "space_group": "I-42d", "property": "phonon-limited carrier mobility", "of": {"carriers": "electrons"}, "method": {"name": "An attempt at the Boltzmann equation with all phonons and electron–phonon matrix elements in PBEsol at the structure given", "program": "ABINIT 10.8.3"}, "notes": ["The remaining notes are on the crystal's structure and ground state.", "The ground state's two gaps alone don't show whether spin–orbit coupling has inverted the bands."], "caution": "Some of these results are doubtful; see the notes after them.", "values": {"drift_mobility_300K_cm2_per_V_s": null}, "structure": {"cell": {"a": 5.84, "c": 11.715}, "sites": [["Zn", "4a", 0, 0, 0], ["Sn", "4b", 0, 0, 0.5], ["As", "8d", 0.2262, 0.25, 0.125]], "relaxed_in": "r²SCAN+rVV10", "starting_structure": "a measured one from the Crystallography Open Database"}, "ground_state": {"method": "r²SCAN+rVV10", "program": "our DFT code", "energy_above_hull_meV_per_atom": 0, "magnetic_order": "none"}, "notes_on_the_results": {"notes": ["No value is given, since we calculate the scattering in PBEsol, in which this crystal's valence and conduction bands overlap or lie under 0.1 eV apart, or else meet once spin–orbit coupling is added.", "The remaining notes are on the crystal's structure and ground state.", "In r²SCAN+rVV10, a gap as narrow as this crystal's is often half the real one, or less."], "on_the_method": {"known_error": "It leaves out defects, dopants, polarons and two-phonon scattering, and our tests, in which ten mobilities came out 0.7 to 3.2 times those measured, had no run that failed a check, as this one did."}}, "run_times": {"this_property": ["ABINIT, PBEsol search for band valleys with its ground state (8 atoms): 8.6 min on 32 vCPUs (AMD EPYC)."]}}